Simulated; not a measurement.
{"formula": "Bi3SbS6", "space_group": "Cmc2_1", "property": "refractive index and optical absorption", "method": {"name": "r²SCAN+rVV10 by independent particles, moved to HSE06's gap, without excitons, local fields, phonons or spin–orbit coupling", "program": "dft", "known_error": "In our tests on 54 crystals with direct gaps over 1.2 eV, it missed the refractive index measured below the gap by 3% on average, while Abbe numbers were about a quarter too high, and absorption near the edge was often only half the measured."}, "notes": ["Local fields, which are strong in a molecule or a molecular ion, would lower the index most along its bonds, and can halve the birefringence. If p, d or f levels of Bi and Sb form a band edge, spin–orbit coupling mixes them, which can brighten a weak or forbidden transition, though not one that parity forbids.", "The onsets share the error of HSE06's gap. In our tests on 56 compounds of Tl, Pb or Bi, HSE06 without spin–orbit coupling missed the measured gap by 0.5 eV on average, and was usually too wide.", "Coordinates of k are in the reciprocal axes of the conventional cell.", "The remaining notes are on the crystal's structure and ground state.", "Without spin–orbit coupling, the gap in r²SCAN+rVV10 of a compound of Pb, Bi or Po can be far wider than the real one, as it is in PbTe and Bi₂Te₃.", "With spin–orbit coupling a gap in r²SCAN+rVV10 is usually too narrow, so it needn't be nearer the real one than the gap without."], "caution": "Some of these results are doubtful; see the notes after them.", "structure": {"cell": {"a": 10.913, "b": 13.848, "c": 6.943}, "sites": [["Bi", "4a", 0, 0.1066, 0], ["Bi", "8b", 0.1926, 0.39, 0.0268], ["Sb", "4a", 0, 0.3297, 0.5851], ["S", "4a", 0, 0.2652, 0.2098], ["S", "4a", 0, 0.476, 0.8389], ["S", "8b", 0.1613, 0.2376, 0.7574], ["S", "8b", 0.1724, 0.0297, 0.2379]], "relaxed_in": "r²SCAN+rVV10", "starting_structure": "a calculated one from the Alexandria database"}, "values": {"refractive_index_at_long_wavelengths": 3.4, "electronic_permittivity": 11.6, "refractive_index_at_589_nm": 4.47, "refractive_index_at_589_nm_by_polarisation": {"along a": 4.07, "along b": 4.39, "along c": 4.93}, "birefringence_at_long_wavelengths": 0.303, "birefringence_at_589_nm": 0.859, "abbe_number": null, "onset_of_direct_absorption_at_1_per_μm_eV": 1.92, "onset_above_band_gap_eV": 0.26, "onset_of_direct_absorption_at_10_per_μm_eV": 2.1, "direct_absorption_at_589_nm_per_μm": 10, "efficiency_of_an_ideal_solar_cell_0.5_μm_thick_by_direct_absorption_percent": 20.3}, "ground_state": {"method": "r²SCAN+rVV10", "program": "dft", "energy_above_hull_meV_per_atom": 92, "magnetic_order": "none"}, "notes_on_the_results": {"notes": ["Every transition is moved up by 0.35 eV, which makes the least direct gap 1.91 eV, as in HSE06. The band gap in HSE06 is 1.66 eV, and without phonons nothing is absorbed between the two.", "The transition across r²SCAN+rVV10's least direct gap, at a point near k = (0.28, 0.69, 0.3), is weak: its Kane energy 2|p|²/m is 0.18 eV, as a mean over polarisations (0.04 along a, 0.44 along b and 0.04 along c). The first transition at that point whose mean Kane energy is 1 eV or more lies 0.72 eV higher.", "The polarisations' onsets lie close together: their spread, from where one reaches 1 per μm to where all do, is 0.05 eV.", "Up to 9 eV, the mean ε₂, smoothed, has a peak of 18 at 3.5 eV.", "Light of 589 nm lies above the direct gap, so the index there is the real part of a complex one, which we haven't tested and which can change fast with the wavelength. The mean index rises by 0.4672 from 656 to 486 nm, for an Abbe number of 7.4, which doesn't count, since the crystal absorbs at or near those wavelengths.", "Sunlight (AM1.5G) offers 23.8 mA/cm² above the band gap of 1.66 eV, of which a film 500 nm thick on a mirror, with no reflection at its front, absorbs 16.4 by direct transitions. With only the radiative loss of a perfect absorber with that gap, a film's efficiency would be 20.3%.", "Spin–orbit coupling, which is left out, narrows the least direct gap by 0.64 eV, and may move the onsets by as much. A solar cell's efficiency could be far from this one.", "The remaining notes are on the crystal's structure and ground state.", "Another structure of this formula, one from Alexandria in space group P2_1/m, lies 60 meV per atom below the crystal."]}, "run_times": {"this_property": ["HSE06 single point with band energies (20 atoms, 36 k-points, bands at 6 k-points): 59 s on 32 vCPUs (AMD EPYC).", "r²SCAN+rVV10 single point with independent-particle optics, 2 runs (20 atoms, 36 k-points): 70 s (1 k-point for the optics, 36 empty bands) and 16 min (95 empty bands) on 4 vCPUs (AMD EPYC).", "Together these used 98 vCPU-minutes."]}}